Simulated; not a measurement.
{"formula": "LaZr9O20", "space_group": "P1", "property": "band gap and magnetic moments under pressure", "method": {"name": "r²SCAN, from cells of slightly less and more volume with the shape and atoms relaxed, at 0 K", "program": "dft", "known_error": "In our tests of r²SCAN on nine mostly stiff crystals without moments, the gap's dE/d ln V was on average 1.0 eV from the measured one and its dE/dP 7 meV per GPa, though a soft crystal's error per GPa can be many times that, and those tests say nothing of a magnet's slopes."}, "notes": ["The remaining notes are on the crystal's structure and ground state.", "Where the moments lie on non-metals, the gap in r²SCAN can be far narrower than a hybrid functional's.", "r²SCAN can choose the wrong magnetic order, or give one to a crystal that really has none."], "caution": "Some of these results are doubtful; see the notes after them.", "values": {"gap_slope_with_pressure_meV_per_GPa": -1.3, "gap_slope_with_log_volume_eV": 0.25, "least_direct_gap_slope_with_log_volume_eV": null, "log_moment_slope_with_log_volume": null, "hydrostatic_bulk_modulus_GPa": 197}, "structure": {"cell": {"a": 6.37, "b": 7.333, "c": 8.423, "alpha": 75.22, "beta": 77.26, "gamma": 71.1}, "sites": [["La", "1a", -0.0041, -0.0086, -0.0029], ["Zr", "1a", 0.2005, 0.8082, 0.6003], ["Zr", "1a", 0.1944, 0.3029, 0.6003], ["Zr", "1a", 0.384, 0.0958, 0.2178], ["Zr", "1a", 0.4146, 0.6093, 0.2055], ["Zr", "1a", 0.5845, 0.9072, 0.803], ["Zr", "1a", 0.606, 0.4202, 0.7902], ["Zr", "1a", 0.8002, 0.2029, 0.3983], ["Zr", "1a", 0.7903, 0.6954, 0.4145], ["Zr", "1a", 0.9731, 0.4953, 0.0071], ["O", "1a", 0.0182, 0.2006, 0.1678], ["O", "1a", 0.1481, 0.6403, 0.09], ["O", "1a", 0.129, 0.5579, 0.4198], ["O", "1a", 0.1769, 0.128, 0.4403], ["O", "1a", 0.2384, 0.9768, 0.7468], ["O", "1a", 0.3134, 0.5098, 0.6865], ["O", "1a", 0.3391, 0.3474, 0.0029], ["O", "1a", 0.396, 0.9118, 0.0488], ["O", "1a", 0.4045, 0.7861, 0.3685], ["O", "1a", 0.5084, 0.3086, 0.2801], ["O", "1a", 0.5292, 0.1527, 0.5995], ["O", "1a", 0.5945, 0.7196, 0.6408], ["O", "1a", 0.6184, 0.5754, 0.9621], ["O", "1a", 0.6644, 0.1256, 0.8778], ["O", "1a", 0.7189, 0.9528, 0.2424], ["O", "1a", 0.766, 0.5404, 0.2378], ["O", "1a", 0.8101, 0.3799, 0.5539], ["O", "1a", 0.9124, 0.9064, 0.4982], ["O", "1a", 0.9235, 0.7651, 0.8281], ["O", "1a", 0.9777, 0.3369, 0.8248]], "relaxed_in": "r²SCAN", "starting_structure": "a calculated one from the Materials Project"}, "ground_state": {"method": "r²SCAN", "program": "dft", "energy_above_hull_meV_per_atom": 80, "band_gap_eV": 1.09, "magnetic_order": "ferromagnetic", "kind_of_order_is_decided_in_this_method": false}, "notes_on_the_results": {"notes": ["With 2% less and more volume (steps of 0.02 in ln V), and the shape and atoms relaxed, in the same magnetic order, the pressure changes by +4.24 and −3.65 GPa, which is a bulk modulus of 197 GPa. Each 1% of volume changes a by 0.43%, b by 0.29% and c by 0.21%, and the angles too.", "The r²SCAN gap changes by −5 meV when squeezed and by +5 meV when stretched, so dE/d ln V is 0.25 eV and dE/dP is −1.3 meV per GPa.", "The least direct gap is given no slope, since the cell folds the bands of a smaller one.", "The moments are too weak for a slope, at 0.040 μB per atom. From the squeezed cell to the stretched one, the integral of the spin density's size is 0.039, 0.040 and 0.040 μB per atom.", "A slope of under 1 eV in the volume is within the method's error, so even its sign is unsure.", "The remaining notes are on the crystal's structure and ground state.", "The crystal's relaxation moved far from the starting structure.", "Learned potentials relaxed some other structures of this formula and put them higher, and DFT didn't calculate them, so one may still be lower.", "The magnetic order is undecided, since the lowest states are too close to rank with confidence.", "The gap depends on the order: in r²SCAN and on the same k-points, another state, with opposed spins and no net moment, has a gap that is 0.07 eV wider."]}, "run_times": {"this_property": ["r²SCAN relaxation in a fixed cell, 11 runs (30 atoms, 120 k-points, spin-polarised): from 2.6 min (5 steps) to 5.3 min (7 steps) on 16 vCPUs (AMD EPYC), summing to 44 min.", "r²SCAN single point with band energies, 3 runs (30 atoms, 120 k-points, spin-polarised): from 85 s (bands at 79 k-points) to 2.2 min (bands at 78 k-points) on 16 vCPUs (AMD EPYC), summing to 5.3 min.", "Together these used 13 vCPU-hours."]}}